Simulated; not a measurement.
{"formula": "Cs2NbF7", "space_group": "C2/c", "property": "Bader charges", "method": {"name": "r²SCAN, with Bader's analysis of the density", "program": "our DFT code", "known_error": "In our tests on over 100 crystals, our DFT code's and VASP's mean charges of an element differed by 0.01 e in the median, and by about 0.3 e at most, in perchlorates, where our DFT code's match a calculation with all the electrons."}, "notes": ["A Bader charge is not an oxidation state: in a salt it's usually smaller, and in an alloy it also counts how the atoms share the space.", "Our own script averages the atoms' charges, and gives any maximum of the density on a bond between two like atoms of a non-metal or metalloid to those atoms.", "The remaining notes are on the crystal's structure and ground state.", "The gap of a halide in r²SCAN is typically 25 to 35% too narrow, by our tests."], "values": {"mean_charges_e": {"Cs": 0.94, "Nb": 3.15, "F": -0.72}, "mean_basin_volumes_Å3": {"Cs": 35.8, "Nb": 8.4, "F": 15.3}}, "structure": {"cell": {"a": 15.099, "b": 6.98, "c": 9.544, "beta": 131.87}, "sites": [["Cs", "8f", 0.171, 0.0245, 0.2412], ["Nb", "4e", 0, 0.5551, 0.25], ["F", "4e", 0, 0.8454, 0.25], ["F", "8f", 0.0707, 0.3743, 1.0031], ["F", "8f", 0.0982, 0.3289, 0.3985], ["F", "8f", 0.1494, 0.3892, 0.8116]], "relaxed_in": "r²SCAN", "starting_structure": "a calculated one from the Alexandria database"}, "ground_state": {"method": "r²SCAN", "program": "our DFT code", "energy_above_hull_meV_per_atom": 21, "magnetic_order": "none"}, "notes_on_the_results": {"notes": ["The remaining notes are on the crystal's structure and ground state.", "The crystal lies 21 meV per atom above another structure of this formula, one built by analogy with a form of K₂NbF₇, in space group P2_1/c."]}, "run_times": {"this_property": ["Our DFT code, r²SCAN single point with Bader charges (20 atoms, 120 k-points): 10 s on 16 vCPUs (AMD EPYC)."]}}